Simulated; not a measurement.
{"formula": "CuGaS2", "space_group": "I-42d", "property": "relaxed structure and ground state", "method": {"name": "r²SCAN+rVV10", "program": "dft", "in_general": "The crystal is relaxed with density functional theory in a plane-wave PAW code, using r²SCAN+rVV10, with spin. That is r²SCAN, a meta-GGA functional, with the nonlocal rVV10 term for dispersion forces. DFT starts from a learned potential's guess (PET-MAD or PET-OMat) where that lies near the starting structure, and from the starting structure too where the guess goes far. A few collinear magnetic orders are tried wherever a moment survives, and the relaxation keeps the starting symmetry unless such an order lowers it. All this is at 0 K, for perfectly ordered crystals, without zero-point energy, spin–orbit coupling or a Hubbard U."}, "values": {"volume_Å3_per_atom": 18.37, "density_g_per_cm3": 4.46, "formation_energy_eV_per_atom": -0.713, "cohesive_energy_eV_per_atom": 4.04, "band_gap_eV": 1.28, "least_direct_gap_eV": 1.28, "magnetic_order": "none"}, "structure": {"cell": {"a": 5.298, "c": 10.475}, "sites": [["Cu", "4a", 0, 0, 0], ["Ga", "4b", 0, 0, 0.5], ["S", "8d", 0.2494, 0.25, 0.125]], "relaxed_in": "r²SCAN+rVV10", "starting_structure": "a measured one from the Crystallography Open Database", "before_relaxation": {"space_group": "I-42d", "cell": {"a": 5.347, "c": 10.474}, "sites": [["Cu", "4a", 0, 0, 0], ["Ga", "4b", 0, 0, 0.5], ["S", "8d", 0.2538, 0.25, 0.125]]}}, "measured": ["Measured at an unlisted temperature: a = 5.347 Å and c = 10.474 Å (Abrahams and Bernstein, The Journal of Chemical Physics, 1973; COD 9009886). The relaxed volume is 1.8% smaller. In the measured cell, the relaxed fractional coordinates put every atom within 0.03 Å of its measured place."], "notes_on_the_results": {"notes": ["Relaxed CuGaS₂: space group I-42d, 8 atoms in the primitive cell, 18.37 Å³ per atom, 4.46 g/cm³", "Neighbours: Cu has 4 S at 2.28 Å [CuS₄ tetrahedron]. Ga has 4 S at 2.29 Å [GaS₄ tetrahedron]. S has 2 Cu at 2.28 Å and 2 Ga at 2.29 Å. The shortest Cu–Cu distance is 3.72 Å, Cu–Ga 3.72 Å and Ga–Ga 3.72 Å.", "Formation energy: −0.713 eV per atom, from fcc Cu (space group Fm-3m), α-Ga (space group Cmce) and orthorhombic S₈ (space group Fddd).", "Magnetism: no moments survive from a start with parallel spins.", "Band gap (r²SCAN+rVV10): 1.28 eV, direct, at Γ."]}, "run_times": {"this_calculation": ["r²SCAN+rVV10 single point, 2 runs (8 atoms): 30 s (75 k-points, spin-polarised) and 49 s (245 k-points) on 4 vCPUs.", "r²SCAN+rVV10 relaxation (8 atoms, 75 k-points, 5 steps): 44 s on 4 vCPUs (Intel Xeon).", "r²SCAN+rVV10 single point with band energies, 2 runs (8 atoms, 75 k-points): 10 s (bands at 3 k-points) and 17 s (bands at 61 k-points) on 4 vCPUs.", "Together these used 10 vCPU-minutes."]}}